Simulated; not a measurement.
{"formula": "CaRuO3", "space_group": "Cmcm", "property": "a calculation that gave no result", "of": {"calculation": "magnetocrystalline anisotropy", "settings": {"functional": "r2SCAN", "self-consistent": false}}, "method": {"name": "magnetocrystalline anisotropy, for the crystal as relaxed in r²SCAN", "program": "dft"}, "notes": ["The remaining notes are on the crystal's structure and ground state.", "r²SCAN can choose the wrong magnetic order, or give one to a crystal that really has none."], "caution": "The crystal's structure or ground state is in some doubt; see the notes after the results.", "structure": {"cell": {"a": 3.132, "b": 9.772, "c": 7.289}, "sites": [["Ca", "4c", 0, 0.2499, 0.25], ["Ru", "4a", 0, 0, 0], ["O", "4c", 0, 0.929, 0.25], ["O", "8f", 0, 0.3728, 0.5514]], "relaxed_in": "r²SCAN", "starting_structure": "a calculated one from the Alexandria database"}, "ground_state": {"method": "r²SCAN", "program": "dft", "energy_above_hull_meV_per_atom": 0, "magnetic_order": "antiferromagnetic"}, "notes_on_the_results": {"notes": ["The anisotropy is not settled, since second variation couldn't be solved, and self-consistent runs alone aren't made for an order of so low a symmetry. The finest k-mesh has 72 points, with a smearing of 0.05 eV.", "The remaining notes are on the crystal's structure and ground state.", "Without a U, the gap in r²SCAN of a compound with moments on an open d shell can be several times too narrow.", "The ground state leaves out spin–orbit coupling, which is strong on Ru, and can change or remove the moments, and with them the order and any gap."]}, "run_times": {"this_calculation": ["r²SCAN single point with force-theorem magnetic anisotropy, stopped by an error (20 atoms, 72 k-points, spin-polarised): 31 s on 16 vCPUs (AMD EPYC).", "r²SCAN single point (20 atoms, 72 k-points, spin-polarised): 12 s on 16 vCPUs (AMD EPYC).", "pymatgen, Ewald sums of magnetic dipoles: 1 s on 4 vCPUs (AMD EPYC).", "Together these used 12 vCPU-minutes."]}}